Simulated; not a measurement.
{"property": "charge levels of a point defect", "host": "bulk 2H-WS₂", "formula": "WS2", "space_group": "P6_3/mmc", "defect": "Mo on a site of W", "symbol": "Mo_W", "method": "The defects' values and the gaps are calculated by DFT, and not measured. The main ones are the hybrid HSE06's, with r²SCAN's beside them where those were obtained. The program is the DFT code, a plane-wave PAW code, at 420 eV, with one mean-value k-point in each supercell. In every functional the cell is held at the measured lattice, and the host's sites and the distances between them are r²SCAN's. At each charge r²SCAN relaxed many starts in the small cell (sites, bonds made or broken, spins and random moves), and the best of those in the main cell. HSE06 then relaxed the best few at the charges that might be stable, with further starts where a carrier might settle on one atom. Charged cells have Kumagai and Oba's correction (Phys. Rev. B 89, 195205), by our own code, with the static permittivity. Band edges are the perfect crystal's in the same functional, a hybrid's from a coarse mesh plus r²SCAN's change to a fine one, and they aren't shifted to the measured gap. As a check of the size, r²SCAN's lowest structures were relaxed again in the large cell. There is no spin–orbit coupling, dispersion term or vibrational energy. Each run's spin is collinear and fixed. Open shells with no net spin were tried only on dangling bonds in a covalent crystal, or where some moments had turned over by themselves. Holes on separate anions were mostly tried only with parallel spins, so their net spin is undecided.", "known_error": "Against 60 measured levels of pairs, most of them in Si and none a deep one in an oxide, this method's HSE06 missed by 0.09 eV on average and by at most 0.42, so close levels or spins may be in the wrong order, and 14 of the 60 came out metastable or at or beyond a band's edge. Against 18 measured binding energies HSE06 missed by 0.21 eV on average and by at most 0.74, nearly always binding too strongly. Other functionals' values weren't checked against measurements. Levels in wide-gap oxides and nitrides are probably less sure, since they move with the share of exact exchange. The large cell moved about 95% of r²SCAN's levels and bindings by 0.09 eV or less, though it tends to move a layered host's further. Searching 61 defects again, with three times the random moves, found a lower state in HSE06 for 5 of them, by 0.2 to 0.5 eV, and at 7 of 183 stable charges.", "definitions": "Each charge has the lowest sites, shape and spin that were found for it, so a level may join states on unlike sites. Levels are thermodynamic. Stable charges, structures and unlabelled values are HSE06's. A level at or just beyond an edge is of a localised state, and may lie inside the real gap, above all where HSE06's is too narrow. Another functional's values are for the same charges, from its own valence band, and may lie outside its own gap. They're left out where no such state was obtained in it, or its lowest isn't counted. A state isn't counted if a carrier has over 30% of its weight spread on the far half of the atoms, so shallow, hydrogen-like levels are missing, and such a donor or acceptor shows as charged across the gap. Nor is one in which the host breaks down at an extreme charge, by joining its anions with more holes than the parts bring or by further atoms leaving their sites, though most that have a milder charge's shape do count, as do most pairs with v_O at +2. Such states weren't searched in full. A state's energy is its cell's less the perfect cell's, with its electrons exchanged at the valence band's top and no reservoir for its atoms. Its nearest atoms are in Å from its middle. An atom's moment is the spin in its share of the cell, which can be a neighbour's dangling bond's. A small v is a vacancy.", "notes_with_values_in_HSE06_unless_they_name_another_method": [], "band_gap_eV": {"HSE06": 1.51, "r2SCAN": 1.09}, "stable_charges_in_HSE06": [0], "charge_transition_levels": [], "states": [{"method": "HSE06", "charge": 0, "stable_for_fermi_levels_eV": [0.0, 1.51], "net_spin_μB": 0, "structure": "One Mo lies on a 6-fold site of W, with 6 S at 2.39 Å.", "energy_eV": {"HSE06": 5427.608}, "of_which_Kumagai_Oba_correction_eV": 0, "nearest_atoms": ["Mo 0.00 0.00 0.00", "S 1.58 0.91 -1.55", "S -1.58 0.91 1.55", "S 0.00 -1.82 1.55", "S -1.58 0.91 -1.55", "S 0.00 -1.82 -1.55", "S 1.58 0.91 1.55", "W -1.57 -2.73 0.00", "W -3.15 0.00 0.00", "W 3.15 0.00 0.00", "W 1.58 2.73 0.00", "W -1.58 2.73 0.00", "W 1.57 -2.73 0.00"]}], "search": {"charges_tried": [-2, -1, 0, 1, 2], "r2SCAN_relaxations_in_the_small_cell": 303, "r2SCAN_relaxations_in_the_main_cell": 5, "HSE06_relaxations": 1}, "host_crystal": {"lattice": "measured (Schutte et al., Journal of Solid State Chemistry, 1987, doi:10.1016/0022-4596(87)90057-0), with the atoms relaxed in r²SCAN", "primitive_cell_Å": ["3.1530 0.0000 0.0000", "-1.5765 2.7306 0.0000", "0.0000 0.0000 12.3230"], "atoms_Å": ["W 0.0000 1.8204 3.0808", "W 1.5765 0.9102 9.2423", "S 0.0000 1.8204 7.6779", "S 1.5765 0.9102 4.6451", "S 1.5765 0.9102 1.5164", "S 0.0000 1.8204 10.8066"], "static_permittivity_in_r2SCAN_xx_yy_zz": [13.4, 13.4, 5.8], "supercells": {"small": {"atoms": 72, "nearest_image_Å": 10.9}, "main": {"atoms": 120, "nearest_image_Å": 12.6, "matrix": [[0, -4, 0], [1, 0, 1], [-5, -3, 0]], "k_point": [0.23, 0.27, 0.25]}, "large": {"atoms": 240, "nearest_image_Å": 17.6}}}, "run_times": ["search of many r²SCAN relaxations, four at a time, in the small cell, 5 runs (72 atoms): 797 to 1,860 s each on 16 vCPUs (AMD EPYC).", "r²SCAN relaxation, in the main cell, 6 runs: 48 to 113 s each on 8 vCPUs (AMD EPYC).", "HSE06 band edges, in the primitive cell (6 atoms): 13 s on 32 vCPUs (AMD EPYC).", "r²SCAN band edges, in the primitive cell, 2 runs (6 atoms): 6 to 11 s each on 32 vCPUs (AMD EPYC).", "HSE06 relaxation, in the main cell, 2 runs: 6 s each on one H100.", "r²SCAN relaxation, in the large cell, 2 runs: 4 to 5 s each on one H100."]}